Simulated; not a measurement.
{"formula": "Sc7CBr12", "space_group": "R3", "property": "surface energy and band edges", "of": {"face": "(1 3 -4 1)", "terminations": ["3 Br (out of CBr12), with Sc at 1.64 Å, 3 Sc at 1.79 Å, CBr9 (out of CBr12) at 3.11 Å and 3 Sc at 4.41 Å beneath it as cut", "3 Br (out of CBr12), with 3 Sc at 1.77 Å, CBr9 (out of CBr12) at 3.08 Å and 3 Sc at 4.43 Å beneath it as cut"]}, "method": {"name": "r²SCAN+rVV10 on a slab", "program": "dft", "known_error": "Magnets with a gap are untested, and on ten faces of other crystals ionisation energies were on average 0.8 eV too low in r²SCAN and 0.4 eV off in HSE06, and up to 1.7 and 1.1 too low."}, "notes": ["The slab was started in the crystal's magnetic order, and no other was tried at the face.", "The cut isn't flat, but goes round some atoms.", "The cut breaks 8.2 Sc–Br (2.75 to 3.04 Å) bonds per nm², for the two new faces together.", "The slab's two sides differ, so its energy and stress are their means, and any pair of numbers is in the order of the terminations.", "The slab's atoms weren't shaken in DFT, so any distortion that orders the orbitals at the face may have been missed. In our tests with a U on six faces whose ions have a choice of orbitals, shaking lowered two surface energies, by 12 and 23%.", "The slab is bare and stoichiometric. A learned potential (PET-OMat) chose its cut and starting positions, from which r²SCAN+rVV10 relaxed it, with its middle held. A reconstruction may have been missed.", "The remaining notes are on the crystal's structure and ground state.", "r²SCAN+rVV10 can choose the wrong magnetic order, or give one to a crystal that really has none."], "caution": "The crystal's structure or ground state is in some doubt; see the notes after the results.", "structure": {"cell": {"a": 13.612, "c": 9.176}, "sites": [["Sc", "3a", 0, 0, 0], ["Sc", "9b", 0.0425, 0.8914, 0.3304], ["Sc", "9b", 0.1562, 0.0442, 0.6136], ["C", "3a", 0, 0, 0.4794], ["Br", "9b", 0.0239, 0.4384, 0.1393], ["Br", "9b", 0.0506, 0.8741, 0.8114], ["Br", "9b", 0.102, 0.7444, 0.1444], ["Br", "9b", 0.1892, 0.0542, 0.1426]], "relaxed_in": "r²SCAN+rVV10", "starting_structure": "a calculated one from the Materials Project", "slab": {"atoms": 240, "thickness_A": 18.5, "surface_cell": {"a": 17.19, "b": 19.92, "gamma": 68.5}}}, "values": {"mean_surface_energy_J_per_m2": 0.4, "ionisation_energy_eV": [3.76, 4.43], "electron_affinity_eV": [3.65, 4.33], "mean_tensile_surface_stress_averaged_over_directions_N_per_m": -0.1, "outer_atoms_move_out_from_slab_middle_A": [{"Br": {"least": -0.15, "greatest": -0.04}}, {"Br": {"least": -0.14, "greatest": -0.02}}]}, "ground_state": {"method": "r²SCAN+rVV10", "program": "dft", "energy_above_hull_meV_per_atom": 0, "magnetic_order": "antiferromagnetic", "kind_of_order_is_decided_in_this_method": false}, "notes_on_the_results": {"notes": ["HSE06 wasn't run on this slab, and so gives no band edges, but it gives the crystal a gap of 0.55 eV.", "The remaining notes are on the crystal's structure and ground state.", "The magnetic order is undecided, since the lowest states are too close to rank with confidence.", "In its magnetic order, a distortion shifts atoms by up to 0.02 Å, which is averaged out in the structure that is given.", "In r²SCAN+rVV10, a gap as narrow as this crystal's is often half the real one, or less."]}, "run_times": {"this_property": ["The learned potential PET-OMat, first guess at the structure, which DFT may not use (80 atoms): 10 s on 4 vCPUs (AMD EPYC).", "The learned potential PET-OMat, screening and relaxations of candidate slabs, 6 runs: from 10 s (at most 96 atoms) to 6.3 min (at most 200 atoms, 4 faces) on 16 vCPUs, summing to 18 min.", "r²SCAN+rVV10 single point, 8 runs (4 k-points, spin-polarised, cell with vacuum): from 7.0 min (160 atoms) to 17 min (240 atoms) on 32 vCPUs, summing to 95 min.", "r²SCAN+rVV10 single point, 4 runs (spin-polarised): from 4.1 min (80 atoms, 20 k-points) to 6.5 min (160 atoms, 4 k-points, cell with vacuum) on 16 vCPUs (AMD EPYC), summing to 19 min.", "r²SCAN+rVV10 relaxation in a fixed cell, 6 runs (4 k-points, spin-polarised, cell with vacuum): from 9.1 min (160 atoms, 4 steps) to 36 min (240 atoms, 8 steps) on 32 vCPUs, summing to 2.1 h.", "r²SCAN+rVV10 single point with band energies, 3 runs (240 atoms, 4 k-points, bands at 10 k-points, spin-polarised, cell with vacuum): 17 to 36 min each on 32 vCPUs, summing to 79 min.", "r²SCAN+rVV10 single point with band energies, 2 runs (80 atoms, bands at 1 k-point, spin-polarised): 62 s (4 k-points) and 2.5 min (12 k-points) on 16 vCPUs (AMD EPYC).", "HSE06 single point with band energies, 2 runs (80 atoms, 2 k-points, spin-polarised): 7.4 min (bands at 3 k-points) and 16 min (bands at 7 k-points) on 32 vCPUs (AMD EPYC).", "Together these used 184 vCPU-hours.", "These runs were for 3 cuts of its faces together."]}}